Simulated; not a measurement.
{"formula": "Na2AgPtO4", "space_group": "P2/m", "property": "orbital make-up of the electronic states", "method": {"name": "r²SCAN, with Löwdin's projections of the states", "program": "our DFT code", "known_error": "In our tests on 61 crystals, our DFT code and VASP agreed within 0.05 eV on a centre and 1 point on a share nine times in ten, but another choice of orbitals often changes a share by 10 to 60% of itself, and typically moves a centre by 0.1 eV, or by 0.3 for an early metal's d and 0.7 for a metal's p."}, "notes": ["Our DFT code projects the states on free atoms' orbitals, made orthogonal by Löwdin's method, and our own script averages over energy, so counts and shares are approximate.", "A shell's centre is the mean energy of the middle 80% of its filled states, over all its element's atoms, and its marks are the means around their 10% and 90% points. Its count includes its share of the bonds, so a formally empty shell has one too.", "What a shell has below the lowest energy that is counted, as in the 2s bands of N, O and F, is left out, so its count can be short.", "Energies are from the valence-band top, and states are counted down to −12 eV. A shell may have gaps between its marks, so its centre is a mean and needn't be a level. Weight in a distant band can pull a mark far out, and the centre too.", "The shares of the highest filled and the lowest empty state are means over any states that are degenerate with them. Those within 0.3 eV can differ, since a flatter band nearby can outweigh that state.", "The rest of the states lies in shells that aren't named, such as most elements' outer s, or in no orbital, as between the atoms. Most metals' empty p shells aren't projected on, so their neighbours' counts and shares take in part of that weight.", "These states are calculated without spin–orbit coupling, which would split Pt 5d.", "The remaining notes are on the crystal's structure and ground state.", "A non-collinear magnetic order, of which none was calculated, may be lower.", "r²SCAN can choose the wrong magnetic order, or give one to a crystal that really has none."], "caution": "The crystal's structure or ground state is in some doubt; see the notes after the results.", "values": {"filled_shells": {"Ag 4d": {"electrons_per_atom": 9.5, "centre_eV": -3.9, "lower_mark_eV": -5.9, "upper_mark_eV": -1.9}, "Pt 5d": {"electrons_per_atom": 7.6, "centre_eV": -4.22, "lower_mark_eV": -6.9, "upper_mark_eV": -1.0}, "O 2p": {"electrons_per_atom": 5.0, "centre_eV": -3.82, "lower_mark_eV": -6.6, "upper_mark_eV": -1.2}}, "shares_within_0.3_eV_of_the_valence_band_top_percent": {"O 2p": 56, "Ag 4d": 28, "Pt 5d": 12, "the rest": 4}, "shares_within_0.3_eV_of_the_conduction_band_bottom_percent": {"O 2p": 52, "Ag 4d": 37, "Pt 5d": 6, "the rest": 5}, "shares_of_the_highest_filled_state_percent": {"O 2p": 58, "Ag 4d": 26, "Pt 5d": 13, "the rest": 3}, "shares_of_the_lowest_empty_state_percent": {"O 2p": 51, "Ag 4d": 40, "Pt 5d": 4, "the rest": 6}}, "structure": {"cell": {"a": 5.727, "b": 3.12, "c": 6.128, "beta": 117.35}, "sites": [["Na", "1a", 0, 0, 0], ["Na", "1h", 0.5, 0.5, 0.5], ["Ag", "1c", 0, 0, 0.5], ["Pt", "1e", 0.5, 0.5, 0], ["O", "2m", 0.459, 0, 0.1962], ["O", "2n", 0.1091, 0.5, 0.7748]], "relaxed_in": "r²SCAN", "starting_structure": "a calculated one from the Alexandria database"}, "ground_state": {"method": "r²SCAN", "program": "our DFT code", "energy_above_hull_meV_per_atom": 30, "magnetic_order": "antiferromagnetic"}, "notes_on_the_results": {"notes": ["The remaining notes are on the crystal's structure and ground state.", "In its magnetic order, a distortion shifts atoms by up to 0.05 Å, which is averaged out in the structure that is given.", "Without a U, the gap in r²SCAN of a compound with moments on an open d shell can be several times too narrow."]}, "run_times": {"this_property": ["Our DFT code, r²SCAN single point with density of states (32 atoms, 100 k-points, 504-point k-mesh for the density of states, spin-polarised): 7.9 min on 16 vCPUs (Intel Xeon)."]}}